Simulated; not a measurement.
{"formula": "Zr3CoAl3Sn2", "space_group": "P-62m", "property": "Bader charges", "method": {"name": "r²SCAN, with Bader's analysis of the density", "program": "our DFT code", "known_error": "In our tests on over 100 crystals, our DFT code's and VASP's mean charges of an element differed by 0.01 e in the median, and by about 0.3 e at most, in perchlorates, where our DFT code's match a calculation with all the electrons."}, "notes": ["A Bader charge is not an oxidation state: in a salt it's usually smaller, and in an alloy it also counts how the atoms share the space.", "Our own script averages the atoms' charges, and gives any maximum of the density on a bond between two like atoms of a non-metal or metalloid to those atoms.", "Electrons between the atoms, as in an electride, count as an atom's unless the density has a maximum there.", "The values leave out spin–orbit coupling.", "The remaining notes are on the crystal's structure and ground state.", "r²SCAN puts the magnetic metals Cr, Fe and Co too low in energy beside many of their compounds, so one that has been made can seem unstable, most of all where that element is among its competing phases.", "r²SCAN can give a metal moments that are too large, or that the real one lacks, and can choose the wrong order."], "structure": {"cell": {"a": 7.021, "c": 3.997}, "sites": [["Zr", "3f", 0.3693, 0, 0], ["Co", "1a", 0, 0, 0], ["Al", "3g", 0.7763, 0, 0.5], ["Sn", "2d", "1/3", "2/3", 0.5]], "relaxed_in": "r²SCAN", "starting_structure": "a calculated one from the Alexandria database"}, "values": {"mean_charges_e": {"Zr": 1.31, "Co": -2.99, "Al": 1.0, "Sn": -1.97}, "mean_basin_volumes_Å3": {"Zr": 16.2, "Co": 24.3, "Al": 11.6, "Sn": 31.3}}, "ground_state": {"method": "r²SCAN", "program": "our DFT code", "energy_above_hull_meV_per_atom": 78, "magnetic_order": "ferromagnetic"}, "run_times": {"this_property": ["Our DFT code, r²SCAN single point with Bader charges (9 atoms, 624 k-points, spin-polarised): 94 s on 4 vCPUs (Intel Xeon)."]}}